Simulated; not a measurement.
{"formula": "CeHf3O8", "space_group": "P-1", "property": "point defect", "of": {"defect": "Al on Hf's site", "site": ["Hf", "2i", 0.2333, 0.7095, 0.9865]}, "method": {"name": "r²SCAN supercell at one k-point, searched from several starting structures in PBEsol, relaxed in VASP, given its energies by single points in our DFT code, corrected for its size, and set against HSE06's band edges", "program": "VASP 6.6.1 for the supercells' structures, with our DFT code for their energies, our DFT code for the band edges and the permittivity, and pydefect 0.10.1 for the correction", "known_error": "Twenty-four acceptors' levels were 0.26 eV from measured ones on average, and mostly too deep; formation energies were 0.5 eV off for Schottky and Frenkel pairs, nearly all in halides, and a like calculation of neutral oxygen vacancies was 0.8 eV off. All those tests but the oxygen vacancies' had VASP's energies for the supercells, and not our DFT code's. The cells weren't relaxed again in our DFT code, which would usually change the energies only slightly."}, "notes": ["This Al has no valence electron left to give once the defect's charge is −1, so at +1 the further holes are on the host's atoms. Only the nearest neighbours are listed, so longer bonds may be left out. HSE06 often makes so wide a gap too narrow, by a few tenths of an eV or, in the widest, by over 2 eV, so levels may lie further from one edge or both than is given, and one just inside the true gap may be missed. The edges' error also passes into the formation energies of charged states, and of those with a shallow or localised carrier.", "The remaining notes are on the crystal's structure and ground state.", "The gap in r²SCAN is typically 20 to 30% too narrow, by our tests."], "caution": "Some of these results are doubtful; see the notes after them.", "structure": {"cell": {"a": 5.239, "b": 5.429, "c": 10.404, "alpha": 89.47, "beta": 88.98, "gamma": 82.34}, "sites": [["Ce", "2i", 0.2369, 0.2131, 0.2633], ["Hf", "2i", 0.2225, 0.7101, 0.4822], ["Hf", "2i", 0.2289, 0.2222, 0.7698], ["Hf", "2i", 0.2333, 0.7095, 0.9865], ["O", "2i", 0.0119, 0.4838, 0.1216], ["O", "2i", 0.0455, 0.9601, 0.1212], ["O", "2i", 0.0505, 0.465, 0.6238], ["O", "2i", 0.065, 0.9808, 0.6203], ["O", "2i", 0.4281, 0.9067, 0.8629], ["O", "2i", 0.4434, 0.8539, 0.3464], ["O", "2i", 0.4483, 0.3687, 0.4094], ["O", "2i", 0.4683, 0.3985, 0.8906]], "relaxed_in": "r²SCAN", "starting_structure": "an ordered model of a disordered alloy, made by putting other elements into a structure from the Materials Project or the Crystallography Open Database and relaxing it with the learned potential PET-OMat"}, "values": {"host_band_gap_eV": 3.92, "stable_charges": [1, -1], "further_charges_may_be_stable": true, "transition_levels": [{"charges": "+1/-1", "above_valence_band_eV": 1.11, "below_conduction_band_eV": 2.81}], "formation_energy_with_fermi_level_at_valence_band_top_eV": {"+1": null, "-1": 3.34}, "formation_energy_with_fermi_level_in_mid_gap_eV": 1.38, "growth_for_these_energies": {"favours_the_defect": "most", "chemical_potentials_from_elements_at_0_K_eV": {"Al": -6.62, "Hf": -9.21}, "in_equilibrium_with": ["the phases into which the crystal would decompose, in its place", "O₂ gas at 1000 K and 1 bar", "solid HfO₂ from the Materials Project", "solid Al₂O₃ from the Materials Project"]}}, "ground_state": {"method": "r²SCAN", "program": "our DFT code", "energy_above_hull_meV_per_atom": 62, "magnetic_order": "none"}, "notes_on_the_results": {"notes": ["Charges from +1 to −1 were calculated, in a supercell of 96 atoms whose images lie 10.9 Å apart. There, at one mean-value k-point, away from Γ, VASP relaxed eleven defect structures with PBEsol, and then, with r²SCAN, the best at each charge that the defect held. A relaxation stops, often at its first step in the second functional, once it is predicted to gain under 4 meV more in the first or 8 meV in the second, and that gain is counted. One that runs out of steps may have up to 50 meV left. The size correction (after Kumagai and Oba) uses a static permittivity of 20 to 31 by axis. Of three sites it is on the one that is lowest at a charge of −1, by 0.39 and 0.61 eV in PBEsol. Its other charges were started only there, and on another site its levels may differ.", "Aligned by the mean electrostatic potential, HSE06's valence-band top lies 0.66 eV below r²SCAN's, and its conduction-band bottom 0.93 eV above r²SCAN's, whose gap is 2.34 eV with the supercell's settings. These values leave out spin–orbit coupling, which narrows the ground state's gap by 0.09 eV. Unless it is said below, a deep level stays put while those edges move, so its depth changes by that edge's shift.", "The formation energies and levels are from single points in our DFT code with r²SCAN, at the same k-point, on the structures that VASP relaxed: the perfect cell's and the defect's at charges of +1, 0 and −1, and also as the trapped hole distorts it. The elements' energies are our DFT code's too, as the chemical potentials are. The structures, the spins, the orbitals that decide which states count and the relaxation that follows a capture are VASP's. So are r²SCAN's own gap and band edges above.", "The level (+1/−1) takes more than one electron at once, but there the charge 0 lies 0.04 eV higher with its hole self-trapped (and its self-interaction taken out), so near that a negative U isn't shown.", "At a charge of −1, it has 6 O at 1.88 to 2.20 Å, where Hf had 7 O at 2.01 to 2.43 Å (of which 1 O is now 2.99 Å away). At a charge of +1, it has 6 O at 1.86 to 2.04 Å, where Hf had 7 O at 2.01 to 2.43 Å (of which 1 O is now 2.76 Å away), and lies 0.3 Å off the site, and one O atom has moved 0.9 Å off its site, and two O have formed a bond of 1.51 Å.", "These energies put the crystal 62 meV per atom above its competing phases of other formulas, so it is taken as level with them, which narrows the chemical potentials' range or fixes them.", "The following capture's numbers are only for information, and aren't settled, since one of its two states is never stable. At a charge of 0 the defect can capture an electron from the conduction-band bottom, which frees 2.85 eV. The atoms then move, by 3.7 amu^½ Å in mass-weighted distance, and give 1.07 eV to phonons, so the emission peaks at 1.78 eV. Of that relaxation, 0.28 eV is the correction for the cell's size, mostly for the ions' polarisation beyond it. The motion and its forces are only those within the cell. By the forces that set off that motion, the phonons' mean energy is 46 meV, and so the Huang–Rhys factor is 23. That makes the band 0.52 eV wide at half its height in the cold, and 0.62 eV at 300 K. The two states' parabolas cross 0.74 eV up, which is the classical barrier to capture without light. Any error in HSE06's gap passes into these energies. This capture is at the level (0/−1), 1.07 eV above the valence-band top and 2.85 eV below the conduction-band bottom. That isn't among the levels above, since the state at a charge of 0 misses being stable by 0.04 eV where it comes nearest. In that state the hole traps itself. 65% of its orbital is on one O, with 13% in all on two more O nearby. The first O's 2 bonds to Hf, of 2.03 to 2.06 Å, lengthen by between 0.05 and 0.09 Å, its bond to Al, of 2.05 Å, lengthens by 0.59 Å, and its bond to Ce, of 3.07 Å, shortens by 0.21 Å. The O moves 0.46 Å relative to those neighbours.", "Much of the conduction-band bottom lies on Ce, whose 4f levels r²SCAN misplaces, so the defect's levels are less sure than usual.", "With the Fermi level at the valence-band top, the formation energy is 2.27 eV at a charge of 0. By these runs that charge is never stable.", "O₂ is taken as no richer than at 1000 K and 1 bar, and all else is at 0 K. With the Fermi level less than 0.58 eV below the conduction-band bottom its energy is below zero, so it would form until it had pushed the Fermi level back. No growth is in equilibrium with so unstable a crystal. Its own atoms' chemical potentials are on average 0.06 eV higher than those that are used, and one element's may be many times that, which would shift the formation energies, but not the levels.", "With two or more holes, this defect may have a lower structure than the search found, since two O atoms can then bond, and not every pair was tried. So the values that this is likeliest to change aren't given, and the others are for the structures that were found."]}, "run_times": {"this_property": ["Our DFT code, r²SCAN single point, 6 runs: from 22 s (24 atoms, 40 k-points) to 12 min (96 atoms, 1 k-point, spin-polarised) on 4 vCPUs, summing to 30 min.", "Our DFT code, HSE06 single point with band energies (24 atoms, 50 k-points, bands at 3 k-points): 9.1 min on 16 vCPUs (AMD EPYC).", "Our DFT code, r²SCAN single point with band energies (24 atoms, 64 k-points, bands at 4 k-points): 18 s on 16 vCPUs (AMD EPYC).", "Our DFT code, r²SCAN single point with band energies (24 atoms, 64 k-points, bands at 14 k-points): 1.9 min on 4 vCPUs (Intel Xeon).", "Our DFT code, r²SCAN DFPT Γ-point phonons, permittivity and Born charges with their ground state (24 atoms, 50 k-points, 72-point k-mesh for the field's response in a reduced basis): 28 min on 16 vCPUs (AMD EPYC).", "pydefect, finite-size charge corrections, 21 runs: 2 to 5 s each on 4 vCPUs (AMD EPYC), summing to 64 s.", "Its runs, timed or not, include those on the perfect crystal, and any on an element, but not those behind its hull of competing phases."]}}